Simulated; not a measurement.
{"formula": "Ba2Sn", "space_group": "Fm-3m", "property": "a calculation that gave no result", "of": {"calculation": "a search for hops in a learned potential", "settings": {"ion": "Sn", "by": "interstitial"}}, "method": {"name": "a search for hops in a learned potential, for the crystal as relaxed in r²SCAN", "program": "UPET 0.3.1, and the DFT code"}, "caution": "The crystal's structure or ground state is in some doubt; see the notes after the results.", "structure": {"cell": {"a": 8.425}, "sites": [["Ba", "8c", 0.25, 0.25, 0.25], ["Sn", "4a", 0, 0, 0]], "relaxed_in": "r²SCAN", "starting_structure": "a calculated one from the Alexandria database"}, "ground_state": {"method": "r²SCAN", "program": "dft", "energy_above_hull_meV_per_atom": 44, "magnetic_order": "none"}, "notes_on_the_results": {"notes": ["No barrier is given for interstitial Sn, since the learned potential PET-MAD lets the extra Sn bond to another, as a neutral atom would and an ion wouldn't, so it may have missed the ion's own hops. So DFT had no sound path to calculate. The search ran in the learned potential PET-MAD, in a supercell of 48 atoms that repeats every 14.6 Å, with the crystal's lattice held. The interstitial and its saddles were then relaxed again in a cell of 192 atoms (23.8 Å), whose energies are given. The potential has no notion of charge. The interstitial is at (0.00, 0.00, 0.50), with 8 Ba at 3.55 Å and 6 Sn at 4.31 to 4.38 Å. Energies are counted from the interstitial's lowest form. The hops are one of 5.96 Å along ⟨110⟩, with its saddle at 1.36 eV in the smaller cell; one in which 2 atoms move together, by 4.21 and 4.21 Å, at 1.38 eV in the smaller cell. A saddle that is given only for the smaller cell couldn't be followed into the larger. As the potential relaxes them, without DFT, the hops that it followed to a saddle cross the crystal in all three directions at 1.36 eV. That figure doesn't count as a value. Every barrier, place, length and energy here, but the perfect crystal's, comes from structures that the learned potential relaxed and DFT didn't. In the supercell the potential has 1.36 eV for the saddle that limits its own easiest path, and on the same structures, with no atom moved, a second potential, PET-OMat, has 0.85 eV.", "The remaining notes are on the crystal's structure and ground state.", "The crystal lies 44 meV per atom above another structure of this formula, one from the Materials Project in space group Pnma.", "In r²SCAN, a gap as narrow as this crystal's is often half the real one, or less."]}, "run_times": {"this_calculation": ["The learned potential PET-MAD, relaxations and nudged elastic bands for an interstitial's hops, then single points of the smaller cell in PET-OMat (49 atoms, at least 2 paths, minima and saddles relaxed again with 193 atoms): 26 min on 16 vCPUs (AMD EPYC)."]}}